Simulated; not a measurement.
{"series": "Films of Cu2ScAl (Heusler) with diffuse faces", "what_changes": "the face and the current's direction", "about": "These values are gathered from the members' own records, and the series may have further members that aren't given here. A pair of members is compared in the methods that have both. The methods disagree on it if two put it in opposite orders, each by more than any stated margin, and it's otherwise too close to tell if one is within that margin. Signs are counted likewise. A percentage is null where the mean size is within the margin. Agreement between methods doesn't show that they're right.", "quantities": [{"quantity": "the resistivity at 10 nm and 295 K, in µΩ cm", "methods_and_checks": ["Plane-wave PAW DFT, on perfect crystals, each at its functional's own 0 K lattice. Each film or square line is a flawless single crystal at 295 K, with the bulk's bands, and with walls that are assumed to scatter every electron diffusely. Grain boundaries, liners, surface states and confinement are left out, so the narrowest widths only show that model's limit. It's solved in the relaxation-time approximation, in which each state takes the transport time of the nearest patch of the Fermi surface in the bulk's full Boltzmann solution for scattering by phonons. A mean is over 192 evenly spread orientations, as for long grains in series. This model passed its lab check on elemental metals' films. With diffuse faces the main method differed from 16 measured rises in resistivity of thin single-crystal films, of 6 elemental metals and nearly all from one laboratory, by 39% on average (12 too low), where our limit for passing is 50%, and gave about half of the one magnet's. It differed from 12 less certain values by a factor of 1.5 on average. An earlier study of this model missed a stricter limit on more films. Lines are unchecked. No compound has a firm check. The indices count a conventional cell whose a, b and c are 6.16, 6.16 and 6.16 Å."], "members": [{"member": "(001), with the current along [110]", "r²SCAN": 17.2, "PBEsol": 17.6, "RPBE": 19.0}, {"member": "(001), with the current at right angles to [110]", "r²SCAN": 17.2, "PBEsol": 17.6, "RPBE": 19.0}, {"member": "(110), with the current along [1-10]", "r²SCAN": 21.7, "PBEsol": 21.9, "RPBE": 23.2}, {"member": "(110), with the current at right angles to [1-10]", "r²SCAN": 16.6, "PBEsol": 17.1, "RPBE": 18.4}, {"member": "(111), with the current along [10-1]", "r²SCAN": 21.7, "PBEsol": 21.8, "RPBE": 23.2}, {"member": "(111), with the current at right angles to [10-1]", "r²SCAN": 21.7, "PBEsol": 21.8, "RPBE": 23.2}], "agreement": {"margin": 0.2, "all methods": {"on_each_member's_sign": {"agree": 6, "disagree": 0}, "on_each_pair's_order": {"agree": 11, "disagree": 0, "too_close_to_tell": 4}}, "PBEsol against r²SCAN": {"on_each_member's_sign": {"agree": 6, "disagree": 0}, "on_each_pair's_order": {"agree": 11, "disagree": 0, "too_close_to_tell": 4}, "mean_difference": 0.283, "mean_absolute_difference_as_percent_of_the_mean_size": 1.5, "mean_absolute_difference_in_changes_between_members_as_percent_of_their_mean_size": 7.1}, "RPBE against r²SCAN": {"on_each_member's_sign": {"agree": 6, "disagree": 0}, "on_each_pair's_order": {"agree": 11, "disagree": 0, "too_close_to_tell": 4}, "mean_difference": 1.65, "mean_absolute_difference_as_percent_of_the_mean_size": 8.5, "mean_absolute_difference_in_changes_between_members_as_percent_of_their_mean_size": 6.2}}}]}